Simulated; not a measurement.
{"formula": "Co2Fe0.5Ti0.5Ga", "space_group": "Fm-3m", "property": "random alloy", "of": {"alloy": "Co2Fe1-xTixGa", "x": 0.5}, "method": {"name": "r²SCAN on a special quasirandom cell of 64 atoms, at 0 K and without the entropy of mixing", "program": "The DFT code, and icet 4.0 for the arrangement", "known_error": "We have no test on such alloys, and in our tests on eight alloys of two metals, the mixing energy missed the measured or fitted one by 17 meV per atom on average, and by 48 in Cu–Au."}, "notes": ["In our tests on metals, r²SCAN made strong magnets' moments 14% too large on average, and gave moments to many that have no magnetic order, which can also shift a mixing energy.", "The distances are means over each shared site's 8 nearest atoms.", "r²SCAN puts the magnetic metals Cr, Fe and Co too low in energy beside many of their compounds, so one that has been made can seem unstable, most of all where that element is among its competing phases. In our tests, the formation energies of CoSb, Co₂P, Zr₂Co, HfCo₂, FeGe, FeSi and Cr₃Si lay about 0.1 to 0.2 eV per atom above measured ones, but those of Pt's alloys with Cr or Fe (CrPt₃, FePt, FePt₃ and Fe₃Pt) lay about as far below."], "caution": "Some of these results are doubtful; see the notes after them.", "values": {"mixing_energy_meV_per_atom": 24.0, "interaction_parameter_eV_per_shared_site": 0.384, "formation_energy_eV_per_atom": -0.357, "net_spin_moment_μB_per_atom": null, "mean_sizes_of_spin_moments_in_atomic_spheres_μB": {"Co": 1.07, "Fe": 2.97, "Ti": 0.38}, "density_g_per_cm3": 8.43, "volume_Å3_per_atom": 11.79, "volume_above_vegards_law_percent": -0.5, "mean_nearest_neighbour_distances_Å": {"Co–Fe": 2.47, "Co–Ti": 2.5}}, "structure": {"cell": {"a": 5.735}, "sites": [["Co", "8c", 0.25, 0.25, 0.25], [{"Fe": 0.5, "Ti": 0.5}, "4a", 0, 0, 0], ["Ga", "4b", 0.5, 0.5, 0.5]], "relaxed_in": "r²SCAN", "starting_structure": "one between the relaxed Co2FeGa and Co2TiGa, both begun in the structure of Co2FeGa, which is a measured one from the Crystallography Open Database"}, "ground_state": {"method": "r²SCAN", "program": "dft", "energy_above_hull_meV_per_atom": 24}, "notes_on_the_results": {"notes": ["Those differ slightly, which adds to the error of any difference between the runs, and can by itself fail a check.", "The mixing energy takes the end members on their usual meshes, and would be 24.1 meV per atom with them on the cell's own k-points. In our tests on small cells of metals, the k-points left errors of up to 4 meV per atom in the mixing energy.", "The cell's spins were started in the antiferromagnetic order that was found for Co2TiGa. Another cell, which was started in Co2FeGa's order, gave a mixing energy of 24.0 meV per atom, at x = 0.5. No other start was tried, so a lower state may exist, and a real alloy's spins may be disordered. The mixing energy is taken from each end member's own lowest state, which for Co2FeGa is ferromagnetic.", "Co2TiGa has no spin on some or all of the sites of Fe, whose spins were started all parallel, which needn't be their own order.", "Of its spins, 16 of the 32 on Co ended reversed.", "The structure is the supercell's average, in Co2FeGa's symmetry, and the atoms lie up to 0.05 Å from its sites. A learned potential took the relaxation's first steps, and DFT finished it.", "The formation energy is relative to ferromagnetic fcc Co (lower in r²SCAN than its usual form), ferromagnetic bcc Fe, ω-Ti (lower in r²SCAN than its usual form) and α-Ga.", "The cell's net moment of 0.76 μB per atom doesn't count as a value, since it may depend on this one arrangement, and on how its spins were started."]}, "run_times": {"this_property": ["r²SCAN single point, 10 runs: from 4 s (4 atoms, 1,024 k-points, light settings) to 37 s (16 atoms, 490 k-points, spin-polarised) on 4 vCPUs, summing to 2.6 min.", "r²SCAN relaxation, 6 runs (spin-polarised): from 8 s (4 atoms, 9×9×9 k-mesh, 4 steps) to 40 s (16 atoms, 210 k-points, 7 steps) on 4 vCPUs, summing to 2.1 min.", "r²SCAN single point, 4 runs (spin-polarised): from 6 s (4 atoms, 6×6×6 k-mesh) to 2.4 min (8 atoms, 512 k-points, light settings) on 4 vCPUs, summing to 3.4 min.", "r²SCAN single point with band energies, 2 runs (4 atoms, 17×17×17 k-mesh, spin-polarised): 12 s (bands at 5 k-points) and 13 s (bands at 145 k-points) on 4 vCPUs.", "The learned potential PET-OMat, first guess at the structure, which DFT may not use (4 atoms): 9 s on 4 vCPUs (AMD EPYC).", "r²SCAN relaxation (4 atoms, 9×9×9 k-mesh, spin-polarised, 4 steps): 11 s on 4 vCPUs (AMD EPYC).", "r²SCAN relaxation, 4 runs (spin-polarised): from 8 s (4 atoms, 16×16×16 k-mesh, 4 steps) to 17 min (64 atoms, 4×4×4 k-mesh, 5 steps) on 16 vCPUs (AMD EPYC), summing to 28 min.", "r²SCAN single point, 13 runs: from 5 s (4 atoms, 1,024 k-points, light settings) to 31 s (8 atoms, 864 k-points, spin-polarised) on 4 vCPUs (AMD EPYC), summing to 3.0 min.", "r²SCAN single point, 2 runs (64 atoms, 5×5×5 k-mesh, spin-polarised): 7.6 to 8.4 min each on 16 vCPUs (AMD EPYC).", "r²SCAN single point with band energies (8 atoms, 864 k-points, bands at 207 k-points, spin-polarised): 19 s on 16 vCPUs (AMD EPYC).", "The learned potential PET-OMat, relaxations of the shaken end members, with the choice of their supercell, 2 runs (64 atoms): 18 s each on 4 vCPUs (AMD EPYC).", "icet and the learned potential PET-OMat, search for a special quasirandom structure, and its relaxation to start DFT from, 2 runs (64 atoms): 19 s each on 4 vCPUs (AMD EPYC).", "Together these used 13 vCPU-hours.", "Its runs, timed or not, include those on its pure end members."]}}